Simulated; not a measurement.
{"formula": "TiIr", "space_group": "Amm2", "property": "orbital make-up of the electronic states", "method": {"name": "r²SCAN, with Löwdin's projections of the states", "program": "our DFT code", "known_error": "In our tests on 61 crystals, our DFT code and VASP agreed within 0.05 eV on a centre and 1 point on a share nine times in ten, but another choice of orbitals often changes a share by 10 to 60% of itself, and typically moves a centre by 0.1 eV, or by 0.3 for an early metal's d and 0.7 for a metal's p."}, "notes": ["Our DFT code projects the states on free atoms' orbitals, made orthogonal by Löwdin's method, and our own script averages over energy, so counts and shares are approximate.", "A shell's centre is the mean energy of the middle 80% of its filled states, over all its element's atoms, and its marks are the means around their 10% and 90% points. Its count includes its share of the bonds, so a formally empty shell has one too.", "Energies are from the Fermi level, and states are counted down to −12 eV, or −17 for Ti 3d. A shell may have gaps between its marks, so its centre is a mean and needn't be a level. Weight in a distant band can pull a mark far out, and the centre too.", "Densities of states are of both spins, and are converged to about 5%, except beside narrow peaks and in dips. Those at the Fermi level are averaged over about 0.1 eV, so beside a steep edge they take in its tail.", "The rest of the states lies in shells that aren't named, such as most elements' outer s, or in no orbital, as between the atoms. Most metals' empty p shells aren't projected on, so their neighbours' counts and shares take in part of that weight.", "These states are calculated without spin–orbit coupling, which would split Ir 5d."], "caution": "The crystal's structure or ground state is in some doubt; see the notes after the results.", "structure": {"cell": {"a": 2.904, "b": 13.363, "c": 4.621}, "sites": [["Ti", "2a", 0, 0, 0], ["Ti", "4d", 0, 0.1623, 0.4233], ["Ir", "2b", 0.5, 0, 0.5352], ["Ir", "4e", 0.5, 0.1728, 0.9205]], "relaxed_in": "r²SCAN", "starting_structure": "a calculated one from the Alexandria database"}, "values": {"filled_shells": {"Ti 3d": {"electrons_per_atom": 2.8, "centre_eV": -2.78, "lower_mark_eV": -5.3, "upper_mark_eV": -0.4}, "Ir 5d": {"electrons_per_atom": 8.0, "centre_eV": -3.57, "lower_mark_eV": -5.3, "upper_mark_eV": -1.6}}, "states_at_the_fermi_level_per_eV_per_atom": 0.83, "mean_states_per_eV_per_atom_in_ranges_from_the_fermi_level": {"−1.5 to 0 eV": 0.56, "−0.3 to 0 eV": 0.69, "0 to 0.3 eV": 0.89, "0 to 1.5 eV": 1.16}, "shares_at_the_fermi_level_percent": {"Ti 3d": 62, "Ir 5d": 23, "the rest": 14}, "states_at_the_fermi_level_per_eV_per_atom_of_its_element": {"Ti 3d": 1.04, "Ir 5d": 0.39}}, "ground_state": {"method": "r²SCAN", "program": "our DFT code", "energy_above_hull_meV_per_atom": 33, "magnetic_order": "none"}, "notes_on_the_results": {"notes": ["Within 1.5 eV of the Fermi level the density of states, per eV and atom and averaged over about 0.1 eV, is highest (1.86) at the upper end of that range. Within 1.5 eV of the Fermi level it is lowest (0.28) at −1.00 eV.", "The remaining notes are on the crystal's structure and ground state.", "The crystal lies 33 meV per atom above another structure of this formula, one from OQMD in space group Cmmm.", "Another structure of this formula, a measured one (COD 1523519) in space group P4/mmm, lies 9 meV per atom below the crystal."]}, "run_times": {"this_property": ["Our DFT code, r²SCAN single point with density of states (6 atoms, 768 k-points, 5,175-point k-mesh for the density of states): 59 s on 16 vCPUs (Intel Xeon)."]}}